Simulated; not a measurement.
{"formula": "RbAcTiS4", "space_group": "P2_1/m", "property": "refractive index and optical absorption", "method": {"name": "r²SCAN+rVV10 by independent particles, moved to HSE06's gap, without excitons, local fields, phonons or spin–orbit coupling", "program": "dft", "known_error": "In our tests on 54 crystals with direct gaps over 1.2 eV, it missed the refractive index measured below the gap by 3% on average, while Abbe numbers were about a quarter too high, and absorption near the edge was often only half the measured."}, "notes": ["The onsets share the error of HSE06's gap. In our tests on 150 semiconductors to which it gave 1 to 4 eV, HSE06 missed the measured gap by 0.3 eV on average, and was up to about 1 eV too narrow in ionic ones.", "Coordinates of k are in the reciprocal axes of the conventional cell.", "The remaining notes are on the crystal's structure and ground state.", "The gap in r²SCAN+rVV10 is typically 20 to 30% too narrow, by our tests."], "values": {"refractive_index_at_long_wavelengths": 2.21, "electronic_permittivity": 4.9, "refractive_index_at_589_nm": 2.34, "refractive_index_at_589_nm_by_polarisation": {"perpendicular to the ab plane": 2.27, "along b": 2.33, "along a": 2.41}, "birefringence_at_long_wavelengths": 0.115, "birefringence_at_589_nm": 0.143, "abbe_number": 13, "onset_of_direct_absorption_at_1_per_μm_eV": 3.45, "onset_above_band_gap_eV": 0.22, "onset_of_direct_absorption_at_10_per_μm_eV": 3.66, "direct_absorption_at_589_nm_per_μm": 0, "efficiency_of_an_ideal_solar_cell_0.5_μm_thick_by_direct_absorption_percent": 1.4}, "structure": {"cell": {"a": 6.985, "b": 6.736, "c": 9.031, "beta": 108.01}, "sites": [["Rb", "2e", 0.2166, 0.25, 0.4327], ["Ac", "2e", 0.2663, 0.25, 0.9467], ["Ti", "2e", 0.709, 0.25, 0.8096], ["S", "2e", 0.8977, 0.25, 0.062], ["S", "2e", 0.9101, 0.25, 0.6585], ["S", "4f", 0.5061, 0.0067, 0.2253]], "relaxed_in": "r²SCAN+rVV10", "starting_structure": "a calculated one from the Alexandria database"}, "ground_state": {"method": "r²SCAN+rVV10", "program": "dft", "energy_above_hull_meV_per_atom": 0, "magnetic_order": "none"}, "notes_on_the_results": {"notes": ["Every transition is moved up by 0.71 eV, which makes the least direct gap 3.30 eV, as in HSE06. The band gap in HSE06 is 3.23 eV, and without phonons nothing is absorbed between the two.", "The transition across r²SCAN+rVV10's least direct gap, at a point near k = (0.25, 0, 0.06), is forbidden or nearly so: its Kane energy 2|p|²/m is under 0.01 eV. The first transition at that point whose mean Kane energy is 1 eV or more lies 0.41 eV higher.", "Some polarisation reaches 1 per μm at 3.40 eV, and at 3.64 eV all of them do, a spread of 0.24 eV. The first polarisation lies along b and the last at 40° from c, 90° apart.", "Up to 10 eV, the mean ε₂, smoothed by 0.1 eV, has peaks of 6.8 at 4.9 eV, 5.0 at 6.9 eV and 5.9 at 8.2 eV."]}, "run_times": {"this_property": ["HSE06 single point with band energies (14 atoms, 24 k-points, bands at 7 k-points): 42 s on 32 vCPUs (Intel Xeon).", "r²SCAN+rVV10 single point with independent-particle optics, 2 runs (14 atoms, 48 k-points): 96 s (1 k-point for the optics, 65 empty bands) and 18 min (106 empty bands, k·p interpolation between the k-points) on 4 vCPUs (Intel Xeon).", "Together these used 1.7 vCPU-hours."]}}